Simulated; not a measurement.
{"material": "amorphous SiO₂/largely crystalline HfO₂ with an oxide layer of 50% B and 50% Mg", "family": "dipole layers between amorphous silica and largely crystalline hafnia", "design": {"dopant": "Mg", "codopant": "B", "share": 50}, "added_cations_1e14_per_cm2": {"B": 3.63, "Mg": 3.63}, "method": "Learned potentials made this structure. NEP89 quenched the two films, and PET-MAD relaxed them, and then, with every mass set to 25 u, melted the middle of the stack at 5000 K, held it at 3200 K for 4.5 ps, cooled it to 1400 K in 9 ps and then to 100 K, and relaxed it. r²SCAN at 500 eV (PAW, Γ point, dipole correction) then relaxed it for up to 12 steps, towards 0.12 eV/Å. Atoms tagged 0 stayed where the potentials put them, and those tagged 2 moved as one body. The undoped stacks' and crystalline oxides' values were calculated beforehand in the DFT code, with the same PAW files. A threshold shift is the vacuum step of a blank, which is the same stack with a layer of HfO₂, less this stack's.", "check_against_measurements": "This method missed its check: for six elements, differences between mean shifts were 0.32 V off, where 0.25 was allowed and predicting no change gives 0.44. That supports a large change's direction, and not its size. The other quantities are unchecked.", "limits": "There is no silicon channel, gate metal or fixed charge, and the layer was put at the interface by hand. The potentials have no explicit long-range electrostatics. PET-MAD's energies favour large dipoles more than r²SCAN's do, so it probably exaggerates differences between layers. The slab's free faces can set its gap. The melt's height is fixed by an assumed volume for each oxide, which the added thickness mostly repeats.", "note": "This is one small glass. Its step scatters from glass to glass by 0.6 to 1.2 V, depending on the layer, so only the mean of many is a prediction. A state's shares are as the DFT code divides it among the atoms, and another division would give other shares.", "zero_of_the_shifts": "The blank only adds HfO₂ to HfO₂, which should shift nothing, yet its vacuum step lies 0.26 ± 0.05 V from that of the stack with no layer, for an unknown cause. So the zero of these shifts is unsure by about that much, and those from the blank were mostly more negative than the measured ones. This layer's mean shift is negative from the blank and positive from the stack with no layer, so the calculation doesn't show which way it moves a threshold.", "threshold_shift_of_all_cells_V": {"mean": -0.23, "standard_error": 0.079, "cells": 127, "mean_from_the_stack_with_no_layer": 0.039}, "r2SCAN": {"vacuum_step_hafnia_less_silica_eV": -0.819, "slab_gap_eV": 4.489, "highest_filled_state_shares": {"O": 0.95, "Si": 0.0, "Hf": 0.05, "B": 0.0, "Mg": 0.0}, "lowest_empty_state_shares": {"O": 0.42, "Si": 0.01, "Hf": 0.56, "B": 0.0, "Mg": 0.01}, "threshold_shift_V": -0.564, "largest_force_left_eV_per_angstrom": 0.099, "dopants": {"B": {"effective_coordination_number": 3.21, "oxygen_bond_angstrom": 1.398, "share_of_its_oxygens_on_Si": 0.09, "share_of_its_oxygens_on_Hf": 0.73}, "Mg": {"effective_coordination_number": 4.06, "oxygen_bond_angstrom": 2.009, "share_of_its_oxygens_on_Si": 0.35, "share_of_its_oxygens_on_Hf": 0.76}}, "Si_O_Si_bridges": 43, "oxygens_on_one_Si": 10, "O_O_bonds": 0}, "structure_from_the_learned_potentials": {"cell_angstrom": [10.5, 10.5, 28.0], "elements": "O O O O O O O O Si O Si O O O Si O Si O O Si O Si O O Si Si Si O O O Si O O O Si O Si O O O Si O O O O O O O O Si Si Si Si O Si O O O O Si O O Si O Si O Si O O O Si Si Hf O O Hf Hf O O O O Hf O O O O O Hf O Hf O O O O Hf O O Hf O Hf O Hf O O O O O O Hf O O O O Hf Hf Hf O Hf O O Hf O O O Hf O Hf O O O Hf Hf O O Hf O Hf O O O Hf O Hf O B O O O Mg O Mg O O O B O O Mg B Mg B O", "tags": "001010101101101100101000000111100101010101101000101000101111001110101011212122221212212111121121211212122211222212112122112122122122112111121211111111111111111111", "positions_angstrom": [[5.346, 7.885, 5.346], [6.791, 5.822, 5.747], [9.767, 9.813, 12.103], [0.037, 2.566, 6.562], [7.066, 8.679, 14.106], [3.437, 4.273, 7.981], [6.512, 7.614, 9.672], [1.665, 0.792, 5.594], [3.938, 9.18, 11.264], [7.832, 1.97, 10.548], [1.586, 2.216, 6.356], [7.207, 4.977, 9.659], [0.799, 9.49, 10.148], [2.336, 8.826, 7.092], [7.609, 0.74, 9.417], [1.917, 3.323, 10.02], [7.77, 0.373, 6.195], [4.191, 5.452, 5.722], [5.876, 5.905, 11.723], [1.474, 7.513, 7.569], [5.487, 2.318, 11.672], [8.383, 5.905, 6.016], [7.542, 0.557, 7.79], [5.347, 9.317, 7.542], [9.937, 8.491, 5.806], [5.214, 8.133, 8.657], [2.143, 9.734, 5.731], [0.069, 4.271, 11.777], [5.106, 9.054, 12.378], [4.171, 8.584, 9.767], [10.235, 0.065, 10.738], [5.153, 6.782, 7.742], [8.458, 3.424, 7.881], [2.046, 2.78, 12.68], [2.932, 2.97, 8.796], [3.741, 0.3, 11.082], [5.375, 6.476, 6.145], [1.29, 9.364, 17.408], [8.534, 5.994, 7.641], [2.576, 8.375, 11.63], [9.028, 3.075, 6.383], [7.494, 3.254, 12.92], [9.878, 5.094, 9.554], [8.937, 9.77, 5.896], [0.425, 6.937, 11.331], [9.098, 7.178, 5.269], [3.725, 9.862, 5.29], [1.899, 6.135, 6.789], [8.957, 10.408, 9.743], [8.52, 4.809, 8.752], [6.063, 9.82, 13.481], [2.922, 4.879, 6.55], [5.168, 9.394, 5.914], [10.449, 7.977, 7.26], [4.995, 7.612, 17.418], [0.84, 8.941, 5.027], [6.065, 0.382, 9.886], [0.276, 1.568, 11.012], [8.476, 6.417, 11.377], [1.092, 2.972, 11.42], [6.382, 10.398, 5.481], [2.355, 1.893, 7.742], [1.38, 8.028, 10.565], [4.274, 2.298, 9.393], [7.11, 1.969, 12.036], [8.192, 1.866, 5.687], [4.855, 1.314, 10.495], [2.261, 3.598, 5.758], [1.738, 7.297, 9.154], [8.988, 4.465, 5.532], [9.988, 5.627, 11.075], [6.9, 6.294, 10.59], [3.853, 2.368, 22.548], [9.683, 4.712, 15.965], [2.564, 4.121, 22.918], [5.052, 0.629, 16.558], [1.188, 4.12, 21.448], [0.066, 9.37, 21.151], [7.845, 5.863, 20.957], [7.84, 9.365, 20.957], [9.553, 0.92, 13.81], [3.85, 9.368, 22.548], [3.96, 2.288, 15.779], [5.319, 5.869, 21.15], [5.004, 7.618, 22.969], [6.965, 4.822, 16.753], [2.592, 9.368, 20.965], [4.912, 4.047, 16.46], [6.88, 7.622, 19.392], [10.462, 0.38, 17.823], [6.894, 10.123, 16.927], [7.81, 7.617, 22.909], [0.947, 2.284, 17.476], [3.715, 3.932, 18.282], [1.187, 7.621, 21.45], [6.592, 7.53, 17.02], [2.559, 0.618, 22.92], [2.778, 9.335, 18.712], [1.568, 7.518, 19.236], [3.856, 5.868, 22.546], [8.84, 0.718, 18.918], [6.439, 4.12, 21.443], [3.654, 0.745, 18.18], [10.25, 7.621, 22.973], [5.006, 4.119, 22.97], [2.562, 7.621, 22.921], [1.399, 0.546, 19.365], [9.484, 7.177, 16.033], [9.098, 9.368, 22.541], [2.595, 5.872, 20.964], [0.068, 2.37, 21.152], [5.314, 9.37, 21.153], [1.407, 4.221, 19.306], [9.1, 2.369, 22.541], [7.829, 4.214, 14.956], [8.286, 8.829, 15.908], [5.002, 0.619, 22.972], [2.532, 2.342, 18.784], [7.808, 0.621, 22.906], [10.248, 0.619, 22.97], [10.453, 4.267, 17.784], [5.24, 0.066, 14.637], [7.811, 4.122, 22.918], [6.342, 0.581, 19.374], [6.431, 0.62, 21.44], [7.842, 2.377, 20.958], [7.547, 9.528, 18.843], [0.071, 5.871, 21.157], [10.253, 4.118, 22.972], [6.015, 2.348, 17.236], [1.185, 0.62, 21.448], [9.1, 5.867, 22.544], [6.606, 4.19, 19.343], [1.54, 5.831, 17.116], [6.434, 7.62, 21.44], [4.135, 7.612, 18.915], [2.884, 5.868, 18.769], [9.204, 8.944, 17.844], [4.38, 6.11, 17.084], [2.594, 2.366, 20.966], [7.524, 5.846, 18.537], [5.316, 2.37, 21.152], [7.339, 2.322, 18.812], [9.478, 5.952, 18.459], [9.643, 10.104, 13.424], [6.998, 0.472, 12.698], [8.48, 2.383, 15.36], [0.802, 6.016, 14.85], [5.724, 4.254, 12.632], [8.941, 3.278, 18.299], [2.719, 2.99, 14.426], [2.771, 4.683, 15.394], [9.518, 9.009, 14.211], [5.734, 4.276, 14.593], [1.752, 5.529, 15.701], [9.38, 0.306, 16.062], [8.851, 5.857, 14.144], [8.577, 7.54, 13.124], [9.126, 1.254, 15.082], [0.16, 7.52, 17.706], [9.874, 6.004, 15.237], [4.291, 9.051, 17.01]]}, "structure_after_r2SCAN": {"cell_angstrom": [10.5, 10.5, 28.0], "elements": "O O O O O O O O Si O Si O O O Si O Si O O Si O Si O O Si Si Si O O O Si O O O Si O Si O O O Si O O O O O O O O Si Si Si Si O Si O O O O Si O O Si O Si O Si O O O Si Si Hf O O Hf Hf O O O O Hf O O O O O Hf O Hf O O O O Hf O O Hf O Hf O Hf O O O O O O Hf O O O O Hf Hf Hf O Hf O O Hf O O O Hf O Hf O O O Hf Hf O O Hf O Hf O O O Hf O Hf O B O O O Mg O Mg O O O B O O Mg B Mg B O", "tags": "001010101101101100101000000111100101010101101000101000101111001110101011212122221212212111121121211212122211222212112122112122122122112111121211111111111111111111", "positions_angstrom": [[5.346, 7.885, 5.346], [6.791, 5.822, 5.747], [9.922, 9.753, 12.06], [0.037, 2.566, 6.562], [6.941, 8.598, 13.985], [3.437, 4.273, 7.981], [6.498, 7.63, 9.67], [1.665, 0.792, 5.594], [3.852, 9.17, 11.184], [7.748, 1.942, 10.486], [1.586, 2.216, 6.356], [7.182, 4.967, 9.62], [0.755, 9.449, 10.005], [2.336, 8.826, 7.092], [7.549, 0.683, 9.412], [1.905, 3.319, 10.002], [7.77, 0.373, 6.195], [4.191, 5.452, 5.722], [5.856, 5.889, 11.684], [1.474, 7.513, 7.569], [5.408, 2.228, 11.643], [8.383, 5.905, 6.016], [7.542, 0.557, 7.79], [5.347, 9.317, 7.542], [9.937, 8.491, 5.806], [5.214, 8.133, 8.657], [2.143, 9.734, 5.731], [0.017, 4.218, 11.739], [5.056, 9.045, 12.243], [4.106, 8.536, 9.713], [10.21, 0.01, 10.66], [5.153, 6.782, 7.742], [8.458, 3.424, 7.881], [1.923, 2.612, 12.599], [2.932, 2.97, 8.796], [3.634, 0.278, 10.967], [5.375, 6.476, 6.145], [1.081, 9.218, 17.251], [8.534, 5.994, 7.641], [2.499, 8.381, 11.59], [9.028, 3.075, 6.383], [7.408, 3.234, 12.808], [9.884, 5.077, 9.534], [8.937, 9.77, 5.896], [0.394, 6.906, 11.305], [9.098, 7.178, 5.269], [3.725, 9.862, 5.29], [1.899, 6.135, 6.789], [8.844, 10.301, 9.797], [8.52, 4.809, 8.752], [5.986, 9.778, 13.377], [2.922, 4.879, 6.55], [5.168, 9.394, 5.914], [10.449, 7.977, 7.26], [4.8, 7.46, 17.27], [0.84, 8.941, 5.027], [6.001, 0.313, 9.85], [0.182, 1.55, 10.832], [8.451, 6.402, 11.303], [1.012, 2.91, 11.342], [6.382, 10.398, 5.481], [2.355, 1.893, 7.742], [1.32, 8.005, 10.523], [4.287, 2.304, 9.354], [7.038, 1.918, 11.976], [8.192, 1.866, 5.687], [4.796, 1.264, 10.437], [2.261, 3.598, 5.758], [1.723, 7.247, 9.142], [8.988, 4.465, 5.532], [9.964, 5.597, 11.06], [6.877, 6.28, 10.55], [3.626, 2.201, 22.38], [9.531, 4.572, 15.799], [2.337, 3.954, 22.75], [4.876, 0.487, 16.443], [0.96, 3.953, 21.28], [-0.162, 9.203, 20.984], [7.618, 5.696, 20.79], [7.612, 9.198, 20.789], [9.581, 0.839, 13.753], [3.622, 9.201, 22.381], [3.758, 2.134, 15.694], [5.091, 5.702, 20.982], [4.776, 7.451, 22.801], [6.794, 4.674, 16.617], [2.364, 9.201, 20.798], [4.743, 3.894, 16.327], [6.636, 7.46, 19.226], [10.258, 0.235, 17.702], [6.72, 9.967, 16.778], [7.582, 7.45, 22.742], [0.777, 2.111, 17.289], [3.516, 3.78, 18.141], [0.959, 7.454, 21.282], [6.396, 7.378, 16.854], [2.331, 0.451, 22.752], [2.568, 9.18, 18.547], [1.35, 7.354, 19.074], [3.628, 5.701, 22.378], [8.64, 0.527, 18.814], [6.211, 3.953, 21.275], [3.458, 0.578, 18.051], [10.023, 7.454, 22.805], [4.778, 3.952, 22.803], [2.334, 7.454, 22.754], [1.194, 0.393, 19.205], [9.315, 7.033, 15.885], [8.871, 9.201, 22.373], [2.368, 5.705, 20.797], [-0.16, 2.204, 20.984], [5.087, 9.204, 20.985], [1.193, 4.054, 19.137], [8.873, 2.202, 22.374], [7.677, 4.1, 14.824], [8.127, 8.705, 15.784], [4.774, 0.453, 22.805], [2.336, 2.186, 18.611], [7.581, 0.454, 22.738], [10.021, 0.452, 22.802], [10.252, 4.096, 17.618], [5.121, 0.004, 14.503], [7.584, 3.955, 22.751], [6.126, 0.416, 19.198], [6.204, 0.453, 21.273], [7.615, 2.21, 20.79], [7.341, 9.365, 18.693], [-0.157, 5.704, 20.989], [10.025, 3.951, 22.804], [5.841, 2.195, 17.084], [0.958, 0.453, 21.28], [8.872, 5.7, 22.376], [6.419, 4.019, 19.173], [1.348, 5.681, 16.956], [6.207, 7.453, 21.272], [3.917, 7.465, 18.76], [2.679, 5.709, 18.614], [9.012, 8.783, 17.712], [4.205, 5.946, 16.957], [2.366, 2.199, 20.798], [7.308, 5.696, 18.384], [5.088, 2.204, 20.984], [7.157, 2.155, 18.663], [9.261, 5.759, 18.3], [9.65, 10.021, 13.359], [6.979, 0.422, 12.646], [8.315, 2.26, 15.197], [0.636, 5.885, 14.688], [5.595, 4.205, 12.524], [8.779, 3.027, 18.079], [2.521, 2.826, 14.358], [2.598, 4.548, 15.247], [9.388, 8.922, 14.106], [5.561, 4.125, 14.466], [1.576, 5.392, 15.546], [9.165, 0.192, 15.958], [8.691, 5.741, 13.992], [8.433, 7.454, 13.054], [9.006, 1.15, 14.972], [-0.039, 7.354, 17.558], [9.714, 5.875, 15.081], [4.1, 8.9, 16.856]]}, "run_times": ["melt and quench of 2 cells with the learned potential PET-MAD, 64 runs (162 atoms): 2,674 to 4,575 s each on 4 vCPUs (AMD EPYC, Intel Xeon).", "r²SCAN relaxation, 128 runs (162 atoms): 99 to 1,332 s each on 16 vCPUs (AMD EPYC, Intel Xeon).", "HSE06 single point, 4 runs (162 atoms): 365 to 832 s each on 16 vCPUs (AMD EPYC, Intel Xeon)."]}